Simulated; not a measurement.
{"formula": "ThRh3", "space_group": "Pm-3m", "property": "relaxed structure and ground state", "method": {"name": "BEEF-vdW", "program": "VASP 6.6.1", "in_general": "The crystal is relaxed with density functional theory in VASP, a plane-wave PAW code, using BEEF-vdW, a nonlocal van der Waals functional that was trained on molecules, solids and surfaces, with spin. DFT starts from a learned potential's guess (PET-MAD or PET-OMat) where that lies near the starting structure, and from the starting structure too where the guess goes far. A few collinear magnetic orders are tried wherever a moment survives, and the relaxation keeps the starting symmetry unless such an order lowers it. All this is at 0 K, for perfectly ordered crystals, without zero-point energy, spin–orbit coupling or a Hubbard U. VASP gives the energies, forces and stresses, and our own optimiser moves the atoms and the cell, with the stress corrected for the finite cutoff."}, "notes": ["Thorium has no stable isotope, so this crystal is radioactive."], "structure": {"cell": {"a": 4.153}, "sites": [["Th", "1a", 0, 0, 0], ["Rh", "3c", 0, 0.5, 0.5]], "relaxed_in": "BEEF-vdW", "starting_structure": "a measured one from the Crystallography Open Database", "before_relaxation": {"space_group": "Pm-3m", "cell": {"a": 4.146}, "sites": [["Th", "1a", 0, 0, 0], ["Rh", "3c", 0, 0.5, 0.5]]}}, "values": {"volume_Å3_per_atom": 17.91, "density_g_per_cm3": 12.54, "formation_energy_eV_per_atom": -0.741, "band_gap_eV": 0.0, "magnetic_order": "none"}, "measured": ["Measured at an unlisted temperature: a = 4.146 Å (Murabayashi and Kleykamp, Journal of the Less-Common Metals 39, 235, 1975; COD 1522560). The relaxed volume is 0.5% larger."], "notes_on_the_results": {"notes": ["Relaxed ThRh₃: space group Pm-3m, 4 atoms in the primitive cell, 17.91 Å³ per atom, 12.54 g/cm³", "Neighbours: Th has 12 Rh at 2.94 Å [cuboctahedron]. Rh has 4 Th at 2.94 Å and 8 Rh at 2.94 Å [cuboctahedron].", "Formation energy: −0.741 eV per atom, from fcc Th (space group Fm-3m) and fcc Rh (space group Fm-3m).", "Magnetism: no moments. No lower state came from starting with parallel or opposed spins.", "Band gap (BEEF-vdW): none, so it is a metal. The density of states at the Fermi level, averaged over about 0.1 eV, is 0.91 per eV per atom."]}, "run_times": {"this_calculation": ["VASP, BEEF-vdW single point, 8 runs (light settings): from 17 s (4 atoms, 500 k-points) to 3.7 min (8 atoms, 216 k-points, spin-polarised) on 16 vCPUs, summing to 11 min.", "The learned potential PET-OMat, finite-difference Hessian to precondition DFT's relaxation, 2 runs (4 atoms): 8 s each on 4 vCPUs (AMD EPYC).", "VASP, BEEF-vdW relaxation, 2 runs (4 atoms, 3 steps): 60 s (256 k-points) and 2.9 min (1,458 k-points) on 16 vCPUs.", "VASP, BEEF-vdW single point with band energies (4 atoms, 686 k-points, bands at 78 k-points): 54 s on 16 vCPUs (AMD EPYC).", "Together these used 4.2 vCPU-hours."]}}